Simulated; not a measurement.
{"subject": "Diffusion of one Nb adatom on Pd(100)", "series": ["Adatoms on Pd(100), in which the adatom changes", "Nb adatoms on metals' fcc (100) faces, in which the substrate's metal changes"], "substrate": "The cell has Pd₈₀ and one adatom, in 10.96 × 10.96 Å at 90°, and is 23.2 Å high. It was cut from the fcc crystal (a = 3.875 Å in PBEsol), with close-packed rows along x, and its lowest 32 atoms are held. The clean slab was relaxed in each semilocal method, also from one random shake, which found nothing lower by over 0.02 eV. No other reconstruction was tried, whatever the real face does.", "method": {"PBEsol": "Plane-wave PAW in the DFT code, with a cutoff of 420 eV (the middle of a smooth one), 3 × 3 k-points centred on Γ, Gaussian smearing of 0.15 eV extrapolated to zero, and a dipole correction. Sites and saddles were run without spin, unless a test of each found a lower magnetic state. Each site and saddle is converged to 0.03 eV/Å on DFT's own forces, and each saddle's DFT curvature along its path is negative or nearly zero, unless a doubt says otherwise. Forces had an SCF tolerance of 1e-6 eV an atom, which is looser than the default. Each energy had the default, and the program's search for lower electronic states. In a magnetic slab that search keeps the order of the slab's moments.", "r²SCAN+rVV10": "Converged in the same way at its own lattice constant (+0.4%), with a cutoff of 450 eV. Its points began at PBEsol's, and it had no search of its own for other sites or paths.", "RPBE": "Converged in the same way at its own lattice constant (+2.7%), with a cutoff of 420 eV. Its points began at PBEsol's, and it had no search of its own for other sites or paths.", "search": "The learned potential PET-MAD-S v1.6.0 and then PET-OMAD-S v1.0.0, corrected to this case's 16 PBEsol points, proposed the structures. From 5 unlike places it found 1 site and traced 1 path between sites, and 2 exchanges with one surface atom, of which DFT followed the lowest if it came within about 0.6 eV of the hops. Every energy here is DFT's, but which sites a saddle joins, and the stability of each point in other directions, rest on that corrected potential.", "left_out": "The energies have no zero-point or thermal part, and no spin–orbit coupling. The cell is neutral, and the surface has no defects but those named."}, "known_errors": ["Against 87 measured barriers on flat faces, mostly of metals, r²SCAN+rVV10's median error is 26% (0.08 eV), more often too high than too low, which misses our mark of 20%. Between cases that share an adatom or a substrate and differ by over 0.1 eV, it has the right order in 169 of 186 pairs, with a mean error of 47% of the mean difference. The measurements have errors too, and those of different laboratories sometimes differ severalfold. On the 67 that all three have, the median errors are 25% in r²SCAN+rVV10, 26% in PBEsol and 19% in RPBE.", "Against 26 measured adsorption energies of metal atoms, nearly all on metals, r²SCAN+rVV10's median error is 26% (0.53 eV; always guessing the measured median gives 15%), and it binds too strongly in 21. That misses our mark of 10%.", "A harder search from other starts, begun on another potential, was made for 24 random cases of this sort. It changed none of 31 barriers by over 0.03 eV, and 2 more had a value in only one of the searches. Rearranged structures are only met by chance, and it met one over 0.1 eV below the usual search's lowest in 1 of those cases. In one its lowest site was 1.6 eV (20%) higher.", "In 15 random cases on flat metals, two more layers with a finer k-mesh and more vacuum changed barriers by a mean of 0.01 eV (2% of their mean size) and at most 0.03 eV, and adsorption energies by a mean of 0.04 eV (1% or less of their mean size) and at most 0.14 eV. In 1 case the larger cell gave no barrier. In one more the two cells' lowest sites were unlike structures, 2.8 eV apart.", "In 11 random cases on flat metals, a wider cell changed barriers by a mean of 0.01 eV (3% of their mean size) and at most 0.07 eV, and adsorption energies by a mean of 0.04 eV (1% of their mean size) and at most 0.11 eV. In one more the two cells' lowest sites were unlike structures, 1.1 eV apart."], "meanings": "An adsorption energy is from the clean slab and the free atom, and is negative where the atom binds. A barrier for hopping is the highest saddle on the lowest route that was found from the adatom's lowest site to a copy of it, less that site's energy. A structure counts as rearranged, and not as a site, if an atom of the slab has left its place, or if the adatom lies over 2 Å below where it would touch the slab from above (by covalent radii). In an exchange the adatom takes a surface atom's place, and that atom becomes the adatom. Its barrier also counts from the lowest site.", "doubts": ["Some of these results are doubtful; see the notes after them."], "energies_eV": {"barrier for hopping, in the easiest direction": {"PBEsol": 1.828, "r²SCAN+rVV10": 1.816, "RPBE": 1.764}, "barrier for exchange with a surface atom": {"PBEsol": 0.313, "r²SCAN+rVV10": 0.245, "RPBE": 0.162}, "adsorption energy": {"PBEsol": -8.129, "r²SCAN+rVV10": -7.089, "RPBE": -6.679}, "energy after an exchange, from the adatom's lowest site": {"PBEsol": -1.191}, "adsorption energy in the rearranged structure": {"PBEsol": -9.32}}, "agreement_between_methods": ["The barrier for hopping spans 0.064 eV among these 3 methods, or 4% of their mean size.", "The adsorption energy spans 1.450 eV among these 3 methods, or 20% of their mean size.", "Of the easiest hop and exchange, exchange is lower in PBEsol, r²SCAN+rVV10 and RPBE.", "They agree on the sign of each energy that more than one of them gives."], "rates_per_second": {"about": "At 25, 100, 250 and 400 °C, for crossing one copy of that saddle from the site that its barrier counts from, by transition-state theory with no tunnelling or recrossing. Every method takes PBEsol's prefactors, which treat the adatom alone, on a held slab, as a quantum harmonic oscillator. The prefactors haven't been checked against measurements, and an error of 0.1 eV in a barrier changes a rate 49-fold at 25 °C and 5.6-fold at 400 °C.", "hopping, in the easiest direction": {"prefactor": "4.0e12, 4.0e12, 4.0e12, 3.9e12 (from vibrations of 5.0, 5.7 and 5.8 THz at the site, and 6.2 and 6.8 THz across the saddle)", "PBEsol": "5.0e-19, 8.1e-13, 9.7e-6, 8.1e-2", "r²SCAN+rVV10": "8.0e-19, 1.2e-12, 1.3e-5, 1.0e-1", "RPBE": "6.0e-18, 5.9e-12, 4.0e-5, 2.5e-1", "fastest_over_slowest": "12, 7.3, 4.1, 3"}, "exchange with a surface atom": {"prefactor": "4.0e12, 4.0e12, 4.0e12, 3.9e12 (assumed to be that for hopping in the easiest direction, so these rates may be tenfold off or more)", "note": "The barrier is under 3 kT from 400 °C in RPBE. The motion is then no longer by separate hops, and the rate is only a scale.", "PBEsol": "2.0e7, 2.3e8, 3.8e9, 1.8e10", "r²SCAN+rVV10": "2.9e8, 1.9e9, 1.7e10, 5.8e10", "RPBE": "7.3e9, 2.6e10, 1.1e11, 2.4e11", "fastest_over_slowest": "3.6e2, 1.1e2, 28, 14"}}, "routes_in_PBEsol": {"barrier for hopping, in the easiest direction": "Routes of this height span the whole plane. On the corrected potential one of them has 1 move, of 2.7 Å, and advances by (-2.7, 0.0) Å.", "barrier for exchange with a surface atom": "On the corrected potential the Pd atom that is pushed out ends 3.6 Å from where the adatom was."}, "sites_and_saddles_in_PBEsol": {"lowest site": {"place": "a fourfold hollow", "nearest_neighbours_A": "4 Pd at 2.36, 1 Pd at 2.68", "height_over_the_clean_slab's_outermost_atom_A": 1.02, "most_displaced_atom_of_the_slab": "Pd, by 0.29 Å", "adatom's_Bader_charge_e": 1.23, "adatom's_Hirshfeld_moment_muB": 0.0, "change_in_the_work_function_eV": -0.46, "atoms_around_the_adatom_A": "Nb 0.00 0.00 0.00; Pd -1.55 1.55 -0.88; Pd 1.55 1.55 -0.88; Pd -1.55 -1.55 -0.88; Pd 1.55 -1.55 -0.88; Pd 0.00 0.00 -2.68; Pd 0.00 2.73 -2.88; Pd -2.73 0.00 -2.88; Pd 2.73 0.00 -2.88; Pd 0.00 -2.73 -2.88"}, "saddle of the hop": {"energy_over_the_lowest_site_eV": 1.828, "place": "a bridge", "nearest_neighbours_A": "2 Pd at 2.23", "height_over_the_clean_slab's_outermost_atom_A": 1.44, "most_displaced_atom_of_the_slab": "Pd, by 0.27 Å", "adatom's_Bader_charge_e": 1.11, "adatom's_Hirshfeld_moment_muB": 0.0, "change_in_the_work_function_eV": -0.7, "adatom's_rough_share_of_the_motion_along_the_path": 0.9, "atoms_around_the_adatom_A": "Nb 0.00 0.00 0.00; Pd -1.62 0.00 -1.54; Pd 1.62 0.00 -1.54; Pd -1.36 -2.68 -1.32; Pd 1.36 2.68 -1.32; Pd -1.36 2.68 -1.32; Pd 1.36 -2.68 -1.32; Pd 0.00 1.37 -3.30; Pd 0.00 -1.37 -3.30"}, "saddle of the exchange": {"energy_over_the_lowest_site_eV": 0.313, "nearest_neighbours_A": "1 Pd at 2.31, 2 Pd at 2.35, 1 Pd at 2.48, 1 Pd at 2.49", "height_over_the_clean_slab's_outermost_atom_A": 0.63, "most_displaced_atom_of_the_slab": "Pd, by 1.07 Å, with its neighbours 1 Nb at 2.31, 2 Pd at 2.51 Å", "adatom's_Bader_charge_e": 1.3, "adatom's_Hirshfeld_moment_muB": 0.0, "change_in_the_work_function_eV": -0.18, "adatom's_rough_share_of_the_motion_along_the_path": 0.42, "atoms_around_the_adatom_A": "Nb 0.00 0.00 0.00; Pd -1.63 -1.64 0.03; Pd -1.26 1.93 -0.46; Pd 1.93 -1.26 -0.46; Pd 0.31 0.30 -2.45; Pd 1.72 1.72 -0.50; Pd -2.37 0.32 -2.39; Pd 0.32 -2.38 -2.39; Pd 0.32 3.03 -2.51; Pd 3.04 0.31 -2.51; Pd -3.97 -0.95 -0.61; Pd -0.95 -3.97 -0.61; Pd -2.39 -2.40 -2.48"}, "end of the exchange": {"energy_over_the_lowest_site_eV": -1.191, "nearest_neighbours_A": "1 Pd at 2.47, 1 Pd at 2.58, 2 Pd at 2.62, 2 Pd at 2.63, 1 Pd at 2.66, 2 Pd at 2.77", "height_over_the_clean_slab's_outermost_atom_A": -0.1, "most_displaced_atom_of_the_slab": "Pd, by 2.41 Å, with its neighbours 1 Nb at 2.47, 2 Pd at 2.64 Å", "place": "in the place of the atom that it pushed out", "adatom's_Bader_charge_e": 1.44, "adatom's_Hirshfeld_moment_muB": 0.0, "change_in_the_work_function_eV": -0.26, "atoms_around_the_adatom_A": "Nb 0.00 0.00 0.00; Pd -1.17 -1.17 1.83; Pd -1.34 -1.34 -1.75; Pd 1.38 -1.34 -1.78; Pd -1.34 1.38 -1.78; Pd 2.63 0.02 0.17; Pd 0.02 2.63 0.17; Pd 1.38 1.38 -1.80; Pd 0.08 -2.77 0.13; Pd -2.77 0.08 0.13; Pd 0.01 0.01 -3.74; Pd -2.72 -2.72 0.16; Pd 2.79 -2.73 0.13; Pd -2.73 2.79 0.13; Pd 2.76 2.77 0.13"}}, "clean_surface": {"work_function_eV": {"PBEsol": 5.24, "r²SCAN+rVV10": 5.14, "RPBE": 4.89}, "top_layer's_d_band_centre_from_the_Fermi_level_eV": {"PBEsol": {"Pd": -1.73}}, "largest_Hirshfeld_moment_of_an_atom_muB": {"PBEsol": 0.0, "r²SCAN+rVV10": 0.47, "RPBE": 0.32}}, "free_atom": {"moment_muB": {"PBEsol": 5.0, "r²SCAN+rVV10": 5.0, "RPBE": 5.0}, "has_fractional_occupations_in": ["PBEsol"]}, "notes_on_the_results": {"doubts": ["The search met a structure in which the atom has gone beneath the surface, or displaced or reacted with its atoms, and which is 1.19 eV lower in PBEsol. So any barriers are those of a metastable adatom. In PBEsol that structure is the exchange's end.", "For the lowest site, saddle of the hop and saddle of the exchange, the program warned in RPBE that it couldn't confirm the electronic state as the lowest.", "The clean slab is magnetic in r²SCAN+rVV10 (up to 0.47 μB on an atom) and RPBE (up to 0.32 μB on an atom), but not in PBEsol. That magnetism may be an error of the functional, which its values then carry."]}, "run_times": ["r²SCAN+rVV10 relaxation of a bulk metal in the DFT code (1 atoms): 9 s on 8 vCPUs (AMD EPYC).", "r²SCAN+rVV10 relaxation of a clean slab (80 atoms): 1,175 s on 16 vCPUs (AMD EPYC).", "PBEsol relaxation of a bulk metal in the DFT code (1 atoms): 7 s on 8 vCPUs (AMD EPYC).", "PBEsol relaxation of a clean slab, 2 runs (80 atoms): 53 to 284 s each on 16 vCPUs (AMD EPYC).", "search for sites and paths on the learned potential PET-MAD-S v1.6.0 (81 atoms): 298 s on 8 vCPUs (Intel Xeon).", "PBEsol single points that steer the search in the DFT code, 3 runs (81 atoms): 15 to 26 s each on one H100.", "search for sites and paths on the learned potential PET-OMAD-S v1.0.0, corrected to the DFT points so far, 2 runs (81 atoms): 124 to 153 s each on 8 vCPUs (AMD EPYC, Intel Xeon).", "PBEsol points that settle a minimum, and its search for lower states, in the DFT code, 2 runs (81 atoms): 36 to 43 s each on one H100.", "PBEsol points that settle a saddle, and its search for lower states, in the DFT code, 2 runs (81 atoms): 35 to 40 s each on one H100.", "PBEsol single point of a clean slab, with the search for lower states, in the DFT code (80 atoms): 264 s on 16 vCPUs (AMD EPYC).", "PBEsol states of a free atom in the DFT code (1 atoms): 28 s on 8 vCPUs (AMD EPYC).", "PBEsol single points for the adatom's vibrations in the DFT code, 2 runs (81 atoms): 23 s each on one H100.", "r²SCAN+rVV10 single point of a clean slab, with the search for lower states, in the DFT code (80 atoms): 378 s on 16 vCPUs (AMD EPYC).", "r²SCAN+rVV10 states of a free atom in the DFT code (1 atoms): 89 s on 8 vCPUs (AMD EPYC).", "r²SCAN+rVV10 points that settle a minimum, and its search for lower states, in the DFT code (81 atoms): 58 s on one H100.", "r²SCAN+rVV10 points that settle a saddle, and its search for lower states, in the DFT code, 2 runs (81 atoms): 60 to 77 s each on one H100.", "RPBE relaxation of a bulk metal in the DFT code (1 atoms): 12 s on 8 vCPUs (AMD EPYC).", "RPBE relaxation of a clean slab, 2 runs (80 atoms): 61 to 484 s each on 16 vCPUs (AMD EPYC).", "RPBE single point of a clean slab, with the search for lower states, in the DFT code (80 atoms): 442 s on 16 vCPUs (AMD EPYC).", "RPBE states of a free atom in the DFT code (1 atoms): 17 s on 8 vCPUs (AMD EPYC).", "RPBE points that settle a minimum, and its search for lower states, in the DFT code (81 atoms): 66 s on one H100.", "RPBE points that settle a saddle, and its search for lower states, in the DFT code, 2 runs (81 atoms): 65 s each on one H100."]}